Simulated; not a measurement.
{"formula": "LiY6Al5", "space_group": "Cmmm", "property": "optical response and colour of a metal", "method": {"name": "r²SCAN", "program": "dft", "known_error": "In our tests on 21 metals, its reflectance near 633 nm missed the measured one by 4 percentage points in the median, but by 19 to 28 in copper, TiN and AuAl₂, and in an earlier test by 38 in VN."}, "notes": ["The spectrum is that of independent particles, without local fields or spin–orbit coupling. The free electrons' damping isn't calculated, but taken as 0.1 eV. The transitions between bands are smeared by 0.1 eV, and their lifetimes, which would smooth peaks and dips, are left out.", "A reflectance is a flat surface's at normal incidence, and the colour is that of its mirror reflection in daylight. They and ε are means over polarisations. The film is free-standing and has that mean ε, and the sunlight is AM1.5G. The sphere is far smaller than the wavelength, and a value for a range is a mean over photon energy. The dip is the lowest clear local minimum from 390 to 750 nm, and its place is only rough.", "The lowest plasmon is taken as the first energy at which ε₁ rises through zero with an ε₂ under 2, or under 5 if that zero is sharp. The strongest peak of energy loss can lie far higher. Over 8 eV ε₁ often grazes zero, so the plasmon can be many eV wide, and another zero could have counted. Its energy hasn't been tested against measurement."], "structure": {"cell": {"a": 5.129, "b": 15.409, "c": 7.19}, "sites": [["Li", "2a", 0, 0, 0], ["Y", "4l", 0, 0.5, 0.252], ["Y", "8n", 0, 0.1679, 0.2486], ["Al", "2d", 0, 0, 0.5], ["Al", "4i", 0, 0.3397, 0], ["Al", "4j", 0, 0.3338, 0.5]], "relaxed_in": "r²SCAN", "starting_structure": "a calculated one from the Alexandria database"}, "values": {"unscreened_plasma_energy_of_free_electrons_eV": 2.45, "polarisation_of_plasmon_and_onset": "none, as they are those of the mean ε", "lowest_plasmon_eV": 13.2, "interband_onset_eV": null, "reflectance_percent": {"450 nm": 56, "550 nm": 59, "633 nm": 59, "650 nm": 59}, "permittivity_at_633_nm": {"ε1": 0.47, "ε2": 28}, "dip_in_reflectance": {"wavelength_nm": 400, "reflectance_percent": 54}, "interband_ε2": {"0.5 eV": 27, "0.75 eV": 12, "1 eV": 14, "1.25 eV": 22, "1.5 eV": 32, "2 eV": 27, "3 eV": 14, "5 eV": 4.3}, "colour_CIELAB": {"L*": 81, "a*": 0, "b*": 3, "C*": 3}, "sunlight_absorbed_by_an_opaque_piece_percent": 45, "daylight_through_a_10_nm_film_percent": 19, "width_of_hyperbolic_range_eV": 0.0, "absorption_of_a_small_sphere_in_water_um2_per_um3": {"400 to 700 nm": 14, "700 to 1350 nm": 3.1}, "mean_interband_ε2_from_800_to_2500_nm": 20}, "ground_state": {"method": "r²SCAN", "program": "dft", "energy_above_hull_meV_per_atom": 4, "magnetic_order": "none"}, "notes_on_the_results": {"notes": ["The free electrons' plasma energy is 2.45 eV (2.4 along a, 2.4 along b and 2.5 along c). The mean ε₁ first rises through zero at 0.70 eV, but with an ε₂ of 16 that is too damped to count as a plasmon. The lowest zero that is sharp, or has little loss, is the plasmon at 13.20 eV.", "Up to 8 eV, the mean ε₂ of the transitions between bands has local peaks of 34 at 1.6 eV and 5.5 at 6.5 eV. It is already over 1 at 0.3 eV, the lowest energy that is looked at, so no onset is given. A clear window, in which it stays under 1 just above the plasmon, is looked for only where the plasmon lies under 5 eV.", "At 633 nm, by axis, ε is 1.2 + 27i along a, −0.83 + 28i along b and 1.0 + 28i along c.", "The absorption of a small sphere of it in water has no strong, clear peak between 0.5 and 5 eV, but rises to 119 μm² per μm³ by 5 eV. The sphere's plasmon needs ε₁ near −3.5 and a small ε₂.", "From 1.89 eV to 2.10 eV, ε₁ is negative for one polarisation and positive for another, and that is the widest of several such stretches. But to count as hyperbolic it has to be larger in size than ε₂ in both, and no such range is 0.05 eV wide. Within that stretch it comes nearest at 1.98 eV, where ε is 1.1 + 27i along a, −1.1 + 28i along b and 0.67 + 27i along c."]}, "run_times": {"this_property": ["r²SCAN single point with independent-particle optics (12 atoms, 192 k-points, 96-point k-mesh for the optics, 153 bands, k·p interpolation between the k-points): 2.0 min on 4 vCPUs (Intel Xeon)."]}}